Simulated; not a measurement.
{"formula": "Mg3Rh3Sb", "space_group": "R-3m", "property": "optical response and colour of a metal", "method": {"name": "r²SCAN", "program": "dft", "known_error": "In our tests on 21 metals, its reflectance near 633 nm missed the measured one by 4 percentage points in the median, but by 19 to 28 in copper, TiN and AuAl₂, and in an earlier test by 38 in VN."}, "notes": ["The spectrum is that of independent particles, without local fields or spin–orbit coupling. The free electrons' damping isn't calculated, but taken as 0.1 eV. The transitions between bands are smeared by 0.1 eV, and their lifetimes, which would smooth peaks and dips, are left out.", "A reflectance is a flat surface's at normal incidence, and the colour is that of its mirror reflection in daylight. They and ε are means over polarisations. The film is free-standing and has that mean ε, and the sunlight is AM1.5G. The sphere is far smaller than the wavelength, and a value for a range is a mean over photon energy. The dip is the lowest clear local minimum from 390 to 750 nm, and its place is only rough.", "The lowest plasmon is taken as the first energy at which ε₁ rises through zero with an ε₂ under 2, or under 5 if that zero is sharp. The strongest peak of energy loss can lie far higher. Over 8 eV ε₁ often grazes zero, so the plasmon can be many eV wide, and another zero could have counted. Its energy hasn't been tested against measurement."], "structure": {"cell": {"a": 8.739, "c": 5.412}, "sites": [["Mg", "9d", 0.5, 0, 0.5], ["Rh", "9e", 0.5, 0, 0], ["Sb", "3b", 0, 0, 0.5]], "relaxed_in": "r²SCAN", "starting_structure": "a calculated one from the Alexandria database"}, "values": {"unscreened_plasma_energy_of_free_electrons_eV": 3.32, "polarisation_of_plasmon_and_onset": "none, as they are those of the mean ε", "lowest_plasmon_eV": 16.43, "interband_onset_eV": null, "reflectance_percent": {"450 nm": 54, "550 nm": 61, "633 nm": 57, "650 nm": 56}, "permittivity_at_633_nm": {"ε1": -2.0, "ε2": 22}, "dip_in_reflectance": {"wavelength_nm": 700, "reflectance_percent": 54}, "interband_ε2": {"0.5 eV": 34, "0.75 eV": 30, "1 eV": 28, "1.25 eV": 38, "1.5 eV": 25, "2 eV": 22, "3 eV": 7.1, "5 eV": 7.2}, "plasmonic_quality_−ε1/ε2_at_633_nm": 0.09, "colour_CIELAB": {"L*": 82, "a*": -5, "b*": 5, "C*": 8}, "sunlight_absorbed_by_an_opaque_piece_percent": 42, "daylight_through_a_10_nm_film_percent": 23, "width_of_hyperbolic_range_eV": 0.0, "absorption_of_a_small_sphere_in_water_um2_per_um3": {"400 to 700 nm": 22, "700 to 1350 nm": 5.0}, "mean_interband_ε2_from_800_to_2500_nm": 31}, "ground_state": {"method": "r²SCAN", "program": "dft", "energy_above_hull_meV_per_atom": 41, "magnetic_order": "none"}, "notes_on_the_results": {"notes": ["The mean ε₁ first rises through zero at 0.68 eV, but with an ε₂ of 33 that is too damped to count as a plasmon. The lowest zero that is sharp, or has little loss, is the plasmon at 16.43 eV.", "Up to 8 eV, the mean ε₂ of the transitions between bands has a local peak of 39 at 1.2 eV. It is already over 1 at 0.3 eV, the lowest energy that is looked at, so no onset is given. A clear window, in which it stays under 1 just above the plasmon, is looked for only where the plasmon lies under 5 eV.", "At 633 nm, by axis, ε is −5.2 + 24i across c and 4.3 + 19i along c. Depending on the polarisation, it reflects 61% across c and 50% along c, a contrast of 11 points.", "The absorption of a small sphere of it in water has no strong, clear peak between 0.5 and 5 eV, but rises to 55 μm² per μm³ by 5 eV. The sphere's plasmon needs ε₁ near −3.5 and a small ε₂.", "From 6.00 eV to 8 eV, the highest that is looked at, ε₁ is negative for one polarisation and positive for another, and that is the widest of several such stretches. But to count as hyperbolic it has to be larger in size than ε₂ in both, and no such range is 0.05 eV wide. Within that stretch it comes nearest at 7.60 eV, where ε is −0.54 + 4.1i across c and 0.68 + 3.7i along c."]}, "run_times": {"this_property": ["r²SCAN single point with independent-particle optics (7 atoms, 8×8×8 k-mesh, 100 bands, k·p interpolation between the k-points): 58 s on 4 vCPUs (AMD EPYC)."]}}